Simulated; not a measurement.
{"formula": "HfZrBiAs", "space_group": "P-3m1", "property": "orbital make-up of the electronic states", "method": {"name": "r²SCAN, with Löwdin's projections of the states", "program": "our DFT code", "known_error": "In our tests on 61 crystals, our DFT code and VASP agreed within 0.05 eV on a centre and 1 point on a share nine times in ten, but another choice of orbitals often changes a share by 10 to 60% of itself, and typically moves a centre by 0.1 eV, or by 0.3 for an early metal's d and 0.7 for a metal's p."}, "notes": ["Our DFT code projects the states on free atoms' orbitals, made orthogonal by Löwdin's method, and our own script averages over energy, so counts and shares are approximate.", "A shell's centre is the mean energy of the middle 80% of its filled states, over all its element's atoms, and its marks are the means around their 10% and 90% points. Its count includes its share of the bonds, so a formally empty shell has one too.", "Energies are from the Fermi level, and states are counted down to −17 eV. A shell may have gaps between its marks, so its centre is a mean and needn't be a level. Weight in a distant band can pull a mark far out, and the centre too.", "Densities of states are of both spins, and are converged to about 5%, except beside narrow peaks and in dips. Those at the Fermi level are averaged over about 0.1 eV, so beside a steep edge they take in its tail.", "The rest of the states lies in shells that aren't named, such as most elements' outer s, or in no orbital, as between the atoms. Most metals' empty p shells aren't projected on, so their neighbours' counts and shares take in part of that weight.", "These states are calculated without spin–orbit coupling, which would split Bi 6p and Hf 5d."], "values": {"filled_shells": {"Hf 5d": {"electrons_per_atom": 3.1, "centre_eV": -2.83, "lower_mark_eV": null, "upper_mark_eV": -0.5}, "Zr 4d": {"electrons_per_atom": 3.1, "centre_eV": -2.59, "lower_mark_eV": -7.1, "upper_mark_eV": -0.5}, "Bi 6s": {"electrons_per_atom": 1.6, "centre_eV": -11.34, "lower_mark_eV": -12.1, "upper_mark_eV": -9.8}, "Bi 6p": {"electrons_per_atom": 3.6, "centre_eV": -2.94, "lower_mark_eV": -5.0, "upper_mark_eV": -1.2}, "As 4s": {"electrons_per_atom": 1.5, "centre_eV": -12.11, "lower_mark_eV": -12.9, "upper_mark_eV": -10.7}, "As 4p": {"electrons_per_atom": 3.7, "centre_eV": -4.24, "lower_mark_eV": -5.7, "upper_mark_eV": -2.8}}, "states_at_the_fermi_level_per_eV_per_atom": 0.26, "mean_states_per_eV_per_atom_in_ranges_from_the_fermi_level": {"−1.5 to 0 eV": 0.46, "−0.3 to 0 eV": 0.28, "0 to 0.3 eV": 0.23, "0 to 1.5 eV": 0.48}, "shares_at_the_fermi_level_percent": {"Hf 5d": 48, "Zr 4d": 42, "Bi 6p": 4, "As 4p": 2, "Bi 6s": 1, "the rest": 4}, "states_at_the_fermi_level_per_eV_per_atom_of_its_element": {"Hf 5d": 0.49, "Zr 4d": 0.43, "Bi 6s": 0.005, "Bi 6p": 0.038, "As 4s": 0.001, "As 4p": 0.02}}, "structure": {"cell": {"a": 3.951, "c": 13.474}, "sites": [["Hf", "2d", "1/3", "2/3", 0.1023], ["Zr", "2d", "1/3", "2/3", 0.3957], ["Bi", "2d", "1/3", "2/3", 0.7528], ["As", "1a", 0, 0, 0], ["As", "1b", 0, 0, 0.5]], "relaxed_in": "r²SCAN", "starting_structure": "a calculated one from the Open Quantum Materials Database"}, "ground_state": {"method": "r²SCAN", "program": "our DFT code", "energy_above_hull_meV_per_atom": 1, "magnetic_order": "none"}, "notes_on_the_results": {"notes": ["Part of Hf 5d lies far down, among the s bands, which pull its lower mark down to −8.4 eV, so that isn't given as a value.", "Within 1.5 eV of the Fermi level the density of states, per eV and atom and averaged over about 0.1 eV, is highest (1.05) at the upper end of that range. Within 1.5 eV of the Fermi level it is lowest (0.22) at −0.05 eV."]}, "run_times": {"this_property": ["Our DFT code, r²SCAN single point with density of states (8 atoms, 300 k-points, 1,805-point k-mesh for the density of states): 29 s on 16 vCPUs (Intel Xeon)."]}}